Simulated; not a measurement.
{"formula": "Sr2SmSbO6", "space_group": "P2_1/c", "property": "orbital make-up of the electronic states", "method": {"name": "r²SCAN, with Löwdin's projections of the states", "program": "our DFT code", "known_error": "In our tests on 61 crystals, our DFT code and VASP agreed within 0.05 eV on a centre and 1 point on a share nine times in ten, but another choice of orbitals often changes a share by 10 to 60% of itself, and typically moves a centre by 0.1 eV, or by 0.3 for an early metal's d and 0.7 for a metal's p."}, "notes": ["Our DFT code projects the states on free atoms' orbitals, made orthogonal by Löwdin's method, and our own script averages over energy, so counts and shares are approximate.", "A shell's centre is the mean energy of the middle 80% of its filled states, over all its element's atoms, and its marks are the means around their 10% and 90% points. Its count includes its share of the bonds, so a formally empty shell has one too.", "What a shell has below the lowest energy that is counted, as in the 2s bands of N, O and F, is left out, so its count can be short.", "Energies are from the valence-band top, and states are counted down to −12 eV, or −17 for Sb 5s. A shell may have gaps between its marks, so its centre is a mean and needn't be a level. Weight in a distant band can pull a mark far out, and the centre too.", "The shares of the highest filled and the lowest empty state are means over any states that are degenerate with them. Those within 0.3 eV can differ, since a flatter band nearby can outweigh that state.", "The rest of the states lies in shells that aren't named, such as most elements' outer s, or in no orbital, as between the atoms. At the lowest empty state it is so large that the named shells are a poor description. Most metals' empty p shells aren't projected on, so their neighbours' counts and shares take in part of that weight.", "The empty d shell of Sr is projected on for the shares, and not for the counts.", "The d shells of Sr and Sm are wide enough to take in part of the neighbours' states, so their weight in the filled states can be too high.", "These states are calculated without spin–orbit coupling, which would split Sb 5p.", "The remaining notes are on the crystal's structure and ground state.", "Sm is calculated as trivalent, with its 4f electrons held in the core, so their moment and levels are left out. Its PAW file is pslibrary's, regenerated with an added f projector that was set by agreement with VASP.", "Sm's empty 4f level may really lie below the conduction band, and narrow the gap.", "The gap in r²SCAN is usually too narrow, unless a real 4f level lies inside it.", "The ground state's values with spin–orbit coupling are our DFT code's without it, plus the changes that VASP finds in r²SCAN, since our DFT code can't add it with our PAW files that hold 4f electrons in the core."], "caution": "The crystal's structure or ground state is in some doubt; see the notes after the results.", "values": {"filled_shells": {"Sm 5d": {"electrons_per_atom": 1.3, "centre_eV": -2.13, "lower_mark_eV": -4.3, "upper_mark_eV": -0.9}, "Sb 5s": {"electrons_per_atom": 0.7, "centre_eV": -6.95, "lower_mark_eV": -9.9, "upper_mark_eV": -6.7}, "Sb 5p": {"electrons_per_atom": 1.1, "centre_eV": -3.76, "lower_mark_eV": -4.1, "upper_mark_eV": -3.2}, "O 2p": {"electrons_per_atom": 5.1, "centre_eV": -1.45, "lower_mark_eV": -3.9, "upper_mark_eV": -0.3}}, "shares_within_0.3_eV_of_the_valence_band_top_percent": {"O 2p": 95, "Sr 4d": 2, "Sm 5d": 1, "the rest": 2}, "shares_within_0.3_eV_of_the_conduction_band_bottom_percent": {"Sb 5s": 29, "Sm 5d": 22, "O 2p": 20, "Sr 4d": 4, "the rest": 25}, "shares_of_the_highest_filled_state_percent": {"O 2p": 96, "Sr 4d": 1, "the rest": 2}, "shares_of_the_lowest_empty_state_percent": {"O 2p": 15, "Sb 5s": 15, "the rest": 69}}, "structure": {"cell": {"a": 5.859, "b": 5.948, "c": 10.159, "beta": 124.89}, "sites": [["Sr", "4e", 0.2602, 0.0388, 0.7503], ["Sm", "2a", 0, 0, 0], ["Sb", "2d", 0.5, 0, 0.5], ["O", "4e", 0.1845, 0.0268, 0.2691], ["O", "4e", 0.2714, 0.6933, 0.0429], ["O", "4e", 0.3582, 0.2276, 0.0473]], "relaxed_in": "r²SCAN", "starting_structure": "a calculated one from the Materials Project"}, "ground_state": {"method": "r²SCAN", "program": "our DFT code", "energy_above_hull_meV_per_atom": 0, "magnetic_order_without_4f_moments": "none"}, "notes_on_the_results": {"notes": ["The remaining notes are on the crystal's structure and ground state.", "Learned potentials relaxed some other structures of this formula and put them higher, and DFT didn't calculate them, so one may still be lower."]}, "run_times": {"this_property": ["Our DFT code, r²SCAN single point with density of states, 2 runs (20 atoms, 75 k-points, 700-point k-mesh for the density of states): 40 to 41 s each on 16 vCPUs (AMD EPYC).", "Of these, the runs added for the analysis of the shells (methods run: r²SCAN) used 11 vCPU-minutes.", "Of these, the runs added for the analysis of the band edges (methods run: r²SCAN) used 11 vCPU-minutes.", "A calculation may also rest on runs that weren't added for it."]}}